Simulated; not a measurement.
{"reaction": "GeFCl3 → GeFCl2 + Cl", "what": "Loss of Cl from trichlorofluorogermane as a radical, in the gas", "about": "Each species is calculated as one uncharged molecule in vacuum, in its lowest form found, whatever its form in a real solid, liquid or vapour. Molecules are chosen to fill series, and some have never been made.", "series": ["Loss of Cl from MFCl3 as a radical, in the gas", "Loss of X from GeFX3 as a radical, in the gas", "Loss of Cl from GeCl3Z as a radical, in the gas", "Loss of Cl from GeClₙF₄₋ₙ as a radical, in the gas"], "method": {"program": "The DFT code, in Gaussian basis sets, with all electrons and scalar relativity (X2C).", "structures": "Shapes, conformers and spins were searched with the learned potential OrbMol-v2. The lowest few of each spin were then relaxed in PBE0-D3(BJ), which also gave the harmonic vibrations. That used x2c-TZVPPall on C and H, and the energies' basis on other atoms.", "energies": "Single points on those structures, each with a search for lower electronic states, in x2c-TZVPPall (quadruple zeta from K on) with added diffuse functions, and with no counterpoise correction. Open shells are unrestricted, and so is a singlet where that lowers it. Each species has the spin that is lowest in ωB97M-V, which is the main method. ωB97M(2) is a double hybrid.", "CCSD(T)": "On restricted Hartree–Fock orbitals, in x2c-TZVPPall, plus MP2's change on going to x2c-QZVPPall with added diffuse functions. Hf to Hg instead have cc-pwCVTZ-PP and cc-pwCVQZ-PP, with core potentials. The valence is correlated, with any shells just under it, and the rest is frozen. It isn't extrapolated to a complete basis.", "thermal_terms": "An ideal gas at 1 bar, of rigid rotors with PBE0-D3(BJ)'s unscaled harmonic vibrations. The entropy of modes under about 100 cm⁻¹ is damped by Grimme's formula. Only one conformer counts, so entropies and free energies of floppy molecules are rough. All the methods share these terms, and the spin–orbit shift.", "charges_and_bond_orders": "Intrinsic charges and spin populations come from the DFT code's own form of intrinsic atomic orbitals, and bond orders are Wiberg–Mayer indices in similar orbitals.", "spin_orbit_coupling": "Only degenerate radicals' first-order lowering is counted, from their PBE0 orbitals, or for a free atom from the DFT code's built-in PBE atom."}, "check_against_measurements": "On 36 measured main-group bond enthalpies (nearly all to H, halogens or alkyls, and none of them to Ga or In), ωB97M-V is off by a mean of 10 kJ/mol (3.1%), and passes the marks that were set beforehand. Its changes between like molecules are 18% off, and 40 of the 40 clear ones have the right sign. The other methods' mean errors are PBE0-D3(BJ) 4.7% on 39, r²SCAN-D4 5.4% on 39, ωB97M(2) 3.3%, CCSD(T) 3.3% on 38. Cases that the two ωB97M functionals were probably fitted to don't count for those.", "check_of_the_search": "Of 139 random reactions that were searched again, with 2.5 times the effort and other random starts, 0 of 263 species and 2 of 32 saddles came out over 4 kJ/mol lower. The largest fall in a barrier was 41 kJ/mol (13%). The reaction enthalpies moved by a mean of 0.1 kJ/mol (0.04%). That leaves out 1 whose repeat hadn't ended.", "products_less_reactants": {"enthalpy_at_298_K_kJ_per_mol": {"ωB97M-V": 374.6, "PBE0-D3(BJ)": 370.6, "r²SCAN-D4": 368.5, "ωB97M(2)": 381.6, "CCSD(T)": 380.3}, "agreement": "The 5 values agree on its sign. They span 13 kJ/mol, or 4% of ωB97M-V's.", "its_parts_kJ_per_mol": {"ωB97M-V electronic energy": 381.2, "spin–orbit shift": -3.7, "PBE0-D3(BJ) zero-point energy": -5.6, "heating to 298 K": 2.7}, "PBE0-D3(BJ)_entropy_at_298_K_J_per_mol_K": 150, "ωB97M-V_Gibbs_energy_at_1_bar_kJ_per_mol": {"298 K": 330, "500 K": 299, "700 K": 269}, "D3(BJ)_dispersion's_part_of_PBE0's_value_kJ_per_mol": 6.1}, "the_broken_bond_in_PBE0-D3(BJ)": {"ligand": "Cl", "distances_Å": {"Ge–Cl": 2.103}, "bond_order": 0.92, "relaxed_force_constant_N_per_m": 289, "ligand's_intrinsic_charge_e": -0.26, "ligand's_Bader_charge_e": -0.49, "electronic_energy_to_part_the_unrelaxed_fragments_kJ_per_mol": 379, "their_relaxation_afterwards_kJ_per_mol": {"the rest": -4, "the ligand": 0}}, "ceilings_on_the_rate": {"method": "A rough ceiling, as no path was searched: the equilibrium constant, times the rate at which the two products would rejoin if every collision of hard spheres 5 Å across did so, and at most kT/h. A barrier to rejoining, a change of spin or the need to line up makes the real rate lower, perhaps by powers of ten. It's the forward rate alone, in the high-pressure limit, so a small molecule at a reactor's pressure can be far slower, and a surface far faster. The rates aren't checked against measurements, and an error of 10 kJ/mol changes one 8-fold at 300 °C. The methods share their entropies, whose error can be tenfold too, and isn't in the spread.", "200 °C": {"log10_of_the_rate_per_s": {"ωB97M-V": -23.6, "PBE0-D3(BJ)": -23.2, "r²SCAN-D4": -23.0, "ωB97M(2)": -24.4, "CCSD(T)": -24.3}, "spread_across_methods_in_powers_of_ten": 1.5, "in_ωB97M-V": {"set_by": "the products' parting", "ΔH_kJ_per_mol": 375, "log10_of_the_prefactor_of_exp(−ΔH/RT)_per_s": 17.7}}, "300 °C": {"log10_of_the_rate_per_s": {"ωB97M-V": -16.5, "PBE0-D3(BJ)": -16.1, "r²SCAN-D4": -15.9, "ωB97M(2)": -17.1, "CCSD(T)": -17.0}, "spread_across_methods_in_powers_of_ten": 1.2, "in_ωB97M-V": {"set_by": "the products' parting", "ΔH_kJ_per_mol": 375, "log10_of_the_prefactor_of_exp(−ΔH/RT)_per_s": 17.7}}, "400 °C": {"log10_of_the_rate_per_s": {"ωB97M-V": -11.4, "PBE0-D3(BJ)": -11.1, "r²SCAN-D4": -10.9, "ωB97M(2)": -12.0, "CCSD(T)": -11.9}, "spread_across_methods_in_powers_of_ten": 1.0, "in_ωB97M-V": {"set_by": "the products' parting", "ΔH_kJ_per_mol": 375, "log10_of_the_prefactor_of_exp(−ΔH/RT)_per_s": 17.7}}}, "species": [{"species": "GeFCl3", "name": "trichlorofluorogermane", "formula": "Cl3FGe", "spin": "singlet", "starts_relaxed": {"by the learned potential": 16, "by DFT, until clearly higher": 3}, "in_PBE0-D3(BJ)": {"bonds_to_the_centre": [{"ligand": "F", "count": 1, "distances_Å": {"Ge–F": 1.706}, "bond_order": 0.66, "relaxed_force_constant_N_per_m": 479, "ligand's_intrinsic_charge_e": -0.52}, {"ligand": "Cl", "count": 3, "distances_Å": {"Ge–Cl": 2.103}, "bond_order": 0.92, "relaxed_force_constant_N_per_m": 289, "ligand's_intrinsic_charge_e": -0.26}], "angles_degrees": {"Cl–Ge–Cl": [111], "Cl–Ge–F": [108]}, "centre's_charge_e": {"intrinsic": 1.28, "Bader": 2.17}, "dipole_moment_D": 0.96, "highest_filled_level_eV": -9.83, "orbital_gap_eV": 7.48, "zero_point_energy_kJ_per_mol": 17.6, "entropy_at_298_K_J_per_mol_K": 349, "strongest_harmonic_infrared_bands_[cm⁻¹,km/mol]": [[169, 4], [213, 39], [411, 5], [470, 191], [735, 84]], "atoms_Å": "Ge 0.000 0.000 0.000; F -1.631 -0.483 0.132; Cl 0.598 0.740 1.875; Cl 0.105 1.492 -1.478; Cl 1.122 -1.693 -0.545"}}, {"species": "GeFCl2", "name": "dichlorofluorogermanium", "formula": "Cl2FGe", "spin": "doublet", "⟨S²⟩_in_ωB97M-V": 0.754, "starts_relaxed": {"by the learned potential": 16, "by DFT, until clearly higher": 3}, "in_PBE0-D3(BJ)": {"bonds_to_the_centre": [{"ligand": "F", "count": 1, "distances_Å": {"Ge–F": 1.727}, "bond_order": 0.71, "relaxed_force_constant_N_per_m": 425, "ligand's_intrinsic_charge_e": -0.52}, {"ligand": "Cl", "count": 2, "distances_Å": {"Ge–Cl": 2.144}, "bond_order": 0.98, "relaxed_force_constant_N_per_m": 233, "ligand's_intrinsic_charge_e": -0.26}], "angles_degrees": {"Cl–Ge–Cl": [111], "Cl–Ge–F": [106]}, "centre's_charge_e": {"intrinsic": 1.03, "Bader": 1.67}, "centre's_intrinsic_spin_population": 0.62, "dipole_moment_D": 1.56, "highest_filled_level_eV": -7.93, "orbital_gap_eV": 3.16, "zero_point_energy_kJ_per_mol": 12.0, "entropy_at_298_K_J_per_mol_K": 334, "strongest_harmonic_infrared_bands_[cm⁻¹,km/mol]": [[180, 7], [195, 9], [392, 24], [427, 103], [692, 97]], "atoms_Å": "Ge 0.000 0.000 0.000; F -1.080 0.837 1.056; Cl -0.175 0.943 -1.917; Cl 1.968 0.272 0.807"}}, {"species": "Cl", "name": "chlorine atom", "formula": "Cl", "smiles": "[Cl]", "spin": "doublet", "⟨S²⟩_in_ωB97M-V": 0.752}], "run_times": ["search over shapes, conformers and spins, with the learned potential OrbMol-v2, 2 runs (4 to 5 atoms): 12 to 17 s each on 4 vCPUs (AMD EPYC).", "PBE0-D3(BJ) relaxations and vibrations, in the DFT code, 3 runs (1 to 5 atoms): 5 to 323 s each on 4 vCPUs (AMD EPYC, Intel Xeon).", "single points in four functionals, with PBE0's charges and bond orders, in the DFT code, 3 runs (1 to 5 atoms): 7 to 68 s each on 4 vCPUs (AMD EPYC, Intel Xeon).", "CCSD(T) in a triple-zeta basis, and MP2 in a quadruple-zeta one, in the DFT code, 2 runs (4 to 5 atoms): 29 to 43 s each on 8 vCPUs (AMD EPYC).", "CCSD(T) in a triple-zeta basis, and MP2 in a quadruple-zeta one, in the DFT code (1 atoms): 4 s on 4 vCPUs (AMD EPYC).", "PBE0-D3(BJ) single points of the two unrelaxed fragments, in the DFT code (4 atoms): 7 s on 4 vCPUs (AMD EPYC)."]}